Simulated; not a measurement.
{"material": "amorphous SiO₂/largely crystalline HfO₂ with an oxide layer of 50% Mo and 50% Tm", "family": "dipole layers between amorphous silica and largely crystalline hafnia", "design": {"dopant": "Mo", "codopant": "Tm", "share": 50}, "added_cations_1e14_per_cm2": {"Mo": 3.63, "Tm": 3.63}, "method": "Learned potentials made this structure. NEP89 quenched the two films, and PET-MAD relaxed them, and then, with every mass set to 25 u, melted the middle of the stack at 5000 K, held it at 3200 K for 4.5 ps, cooled it to 1400 K in 9 ps and then to 100 K, and relaxed it. r²SCAN in our DFT code at 500 eV (PAW, Γ point, dipole correction) then relaxed it for up to 12 steps, towards 0.12 eV/Å. Atoms tagged 0 stayed where the potentials put them, and those tagged 2 moved as one body. The undoped stacks' and crystalline oxides' values were calculated beforehand in our DFT code, with the same PAW files. A threshold shift is the vacuum step of a blank, which is the same stack with a layer of HfO₂, less this stack's. The learned potential is poor for open 4f shells, so it melted Lu in place of Tm, and only the DFT relaxation tells the two apart. There Tm is trivalent, with its 4f electrons held in the core, so their levels are left out of the gap.", "check_against_measurements": "This method missed its check: for six elements, differences between mean shifts were 0.32 V off, where 0.25 was allowed and predicting no change gives 0.44. That supports a large change's direction, and not its size. The other quantities are unchecked. No measured shift was compared for Mo. No measured shift was compared for Tm.", "limits": "There is no silicon channel, gate metal or fixed charge, and the layer was put at the interface by hand. The potentials have no explicit long-range electrostatics. PET-MAD's energies favour large dipoles more than r²SCAN's do, so it probably exaggerates differences between layers. The slab's free faces can set its gap. The melt's height is fixed by an assumed volume for each oxide, which the added thickness mostly repeats.", "note": "This is one small glass. Its step scatters from glass to glass by 0.6 to 1.2 V, depending on the layer, so only the mean of many is a prediction. A state's shares are as our DFT code divides it among the atoms, and another division would give other shares.", "caution": "Some of these results are doubtful; see the notes after them.", "zero_of_the_shifts": "The blank only adds HfO₂ to HfO₂, which should shift nothing, yet its vacuum step lies 0.26 ± 0.05 V from that of the stack with no layer, for an unknown cause. So the zero of these shifts is unsure by about that much, and those from the blank were mostly more negative than the measured ones. This layer's mean shift is negative from the blank and positive from the stack with no layer, so the calculation doesn't show which way it moves a threshold.", "threshold_shift_of_all_cells_V": {"mean": -0.023, "standard_error": 0.073, "cells": 126, "mean_from_the_stack_with_no_layer": 0.239}, "r2SCAN": {"vacuum_step_hafnia_less_silica_eV": -2.083, "slab_gap_eV": 2.152, "highest_filled_state_shares": {"O": 0.95, "Si": 0.04, "Hf": 0.0, "Mo": 0.0, "Tm": 0.01}, "lowest_empty_state_shares": {"O": 0.38, "Si": 0.0, "Hf": 0.05, "Mo": 0.56, "Tm": 0.01}, "threshold_shift_V": 1.199, "largest_force_left_eV_per_angstrom": 0.231, "dopants": {"Mo": {"effective_coordination_number": 3.96, "oxygen_bond_angstrom": 1.8, "share_of_its_oxygens_on_Si": 0.17, "share_of_its_oxygens_on_Hf": 0.56}, "Tm": {"effective_coordination_number": 4.94, "oxygen_bond_angstrom": 2.228, "share_of_its_oxygens_on_Si": 0.39, "share_of_its_oxygens_on_Hf": 0.5}}, "Si_O_Si_bridges": 43, "oxygens_on_one_Si": 10, "O_O_bonds": 0}, "structure_from_the_learned_potentials": {"cell_angstrom": [10.5, 10.5, 30.0], "elements": "O Si O O O O Si O O O Si O O Si O O Si Si Si O O Si O O O Si Si O Si O O O Si O O Si Si O O Si O Si O Si O O O O Si Si O O Si O O Si O O Si O O O O O O O Si O O O Si O O O Hf O O O O O Hf O O Hf O O Hf O O O Hf O O O Hf O O O Hf O Hf O O O O O O O O O O O Hf O O Hf Hf Hf O O Hf O O Hf Hf Hf Hf Hf Hf Hf O O O Hf Hf Hf O O O O O O Hf O Mo O O O Tm O Mo O Tm Mo O O Tm O O O O O O Tm O O O O Mo O", "tags": "01001000101100110111010010110011010010011000100000010010000101110110111111221222111211221221211221211122211212222211212222212122211111112111121211111111111111111111111111", "positions_angstrom": [[7.891, 5.193, 6.411], [9.076, 10.245, 10.052], [6.822, 0.282, 8.141], [1.609, 0.13, 8.092], [1.738, 1.9, 10.33], [0.536, 1.276, 5.97], [8.693, 3.921, 7.076], [8.406, 7.182, 8.113], [5.189, 9.255, 12.874], [0.491, 7.145, 8.005], [10.143, 4.711, 9.752], [7.901, 1.792, 9.893], [2.058, 3.404, 5.462], [9.74, 7.282, 9.051], [9.7, 6.202, 10.197], [7.552, 9.429, 9.828], [4.563, 2.6, 8.35], [9.872, 4.162, 12.878], [2.621, 4.367, 13.17], [5.824, 4.341, 11.586], [5.439, 8.671, 7.844], [7.88, 10.42, 12.737], [3.94, 5.146, 5.323], [1.858, 6.798, 5.732], [0.536, 7.649, 12.435], [4.308, 0.776, 6.021], [4.736, 5.507, 11.391], [8.119, 0.146, 14.362], [6.03, 9.64, 8.995], [7.02, 7.79, 5.938], [6.751, 1.022, 12.384], [3.655, 0.714, 11.841], [7.302, 1.797, 8.407], [9.969, 8.74, 9.802], [4.41, 7.724, 5.577], [0.564, 7.515, 6.409], [6.135, 7.928, 12.663], [9.622, 7.086, 5.781], [4.414, 2.258, 5.273], [3.142, 2.04, 11.098], [9.089, 0.051, 11.658], [1.221, 1.483, 8.894], [6.127, 2.892, 8.448], [3.434, 6.524, 6.059], [3.466, 5.577, 12.476], [3.928, 3.719, 7.395], [5.436, 10.142, 5.664], [4.317, 1.161, 7.613], [8.194, 6.815, 6.532], [3.628, 3.622, 5.806], [8.135, 2.38, 7.123], [8.948, 2.887, 13.307], [0.884, 2.815, 6.391], [3.536, 6.479, 7.668], [1.261, 4.944, 9.29], [1.424, 10.497, 6.47], [8.848, 4.271, 8.636], [2.868, 0.084, 5.733], [5.616, 8.594, 6.228], [9.821, 3.938, 11.174], [0.703, 9.109, 6.151], [5.574, 6.96, 11.497], [2.97, 3.076, 12.282], [4.936, 9.762, 10.16], [10.112, 3.799, 6.302], [4.119, 2.485, 9.889], [2.662, 6.032, 9.104], [1.507, 2.741, 7.907], [3.907, 5.428, 9.965], [7.54, 8.769, 12.715], [4.244, 9.746, 11.645], [0.968, 4.424, 13.26], [4.831, 0.658, 19.098], [3.4, 8.667, 20.962], [10.109, 0.619, 23.198], [8.362, 10.003, 22.911], [10.286, 3.055, 19.892], [6.61, 9.681, 24.723], [8.36, 7.279, 22.719], [8.357, 2.03, 22.712], [7.397, 5.592, 14.735], [6.602, 1.341, 21.02], [5.224, 3.798, 19.637], [4.858, 8.533, 24.3], [5.556, 5.896, 16.45], [9.336, 2.778, 16.744], [1.358, 8.535, 24.304], [1.358, 4.756, 22.914], [10.112, 0.773, 21.065], [4.858, 10.004, 22.908], [8.358, 3.28, 24.298], [7.908, 3.583, 19.28], [8.359, 4.754, 22.911], [10.337, 6.295, 17.109], [8.304, 7.228, 20.666], [3.11, 1.988, 24.667], [3.113, 7.239, 24.676], [8.405, 7.525, 15.466], [6.609, 5.868, 23.202], [8.359, 0.429, 19.172], [10.242, 9.922, 19.355], [6.771, 8.621, 20.229], [4.856, 4.756, 22.912], [6.605, 7.24, 24.671], [6.608, 1.988, 24.665], [3.196, 6.104, 20.933], [6.843, 0.326, 16.743], [4.855, 7.28, 22.716], [9.895, 8.526, 20.656], [4.856, 2.03, 22.711], [10.105, 1.987, 24.67], [1.358, 10.005, 22.911], [3.108, 0.619, 23.196], [1.355, 7.282, 22.721], [4.592, 8.708, 18.644], [8.45, 2.016, 20.456], [8.36, 8.532, 24.302], [3.29, 4.93, 19.122], [3.107, 9.681, 24.724], [1.355, 2.032, 22.714], [4.857, 3.28, 24.297], [10.11, 9.679, 24.727], [10.106, 7.237, 24.68], [1.261, 7.047, 20.511], [10.108, 5.87, 23.205], [1.322, 2.064, 20.596], [1.357, 3.283, 24.3], [6.61, 0.617, 23.196], [3.107, 5.871, 23.204], [6.526, 9.999, 18.524], [8.21, 6.282, 18.838], [2.857, 3.251, 20.178], [3.111, 0.839, 21.07], [6.536, 4.729, 18.34], [5.024, 7.48, 20.579], [4.773, 2.102, 20.532], [6.608, 4.429, 24.725], [6.597, 6.159, 21.139], [4.665, 8.576, 15.828], [10.046, 6.065, 21.102], [6.774, 8.241, 17.391], [10.108, 4.428, 24.727], [3.093, 9.894, 19.515], [3.106, 4.429, 24.727], [8.853, 7.16, 17.174], [3.144, 8.583, 11.798], [4.451, 1.876, 15.542], [1.104, 10.11, 11.298], [6.824, 9.168, 15.345], [3.353, 4.211, 14.631], [1.384, 8.447, 11.21], [6.228, 7.081, 14.046], [7.819, 2.064, 15.595], [4.69, 7.375, 17.1], [1.455, 8.628, 19.186], [6.184, 3.247, 17.047], [9.748, 4.21, 18.124], [8.92, 5.37, 13.479], [1.383, 5.532, 19.174], [3.669, 3.975, 17.308], [2.111, 7.389, 9.772], [8.004, 5.28, 16.685], [6.32, 3.882, 14.666], [7.374, 2.838, 11.649], [1.401, 0.666, 19.113], [9.364, 8.752, 17.879], [3.094, 6.767, 17.349], [5.063, 6.203, 18.937], [4.667, 3.509, 15.834], [10.123, 0.844, 9.261]]}, "structure_after_r2SCAN": {"cell_angstrom": [10.5, 10.5, 30.0], "elements": "O Si O O O O Si O O O Si O O Si O O Si Si Si O O Si O O O Si Si O Si O O O Si O O Si Si O O Si O Si O Si O O O O Si Si O O Si O O Si O O Si O O O O O O O Si O O O Si O O O Hf O O O O O Hf O O Hf O O Hf O O O Hf O O O Hf O O O Hf O Hf O O O O O O O O O O O Hf O O Hf Hf Hf O O Hf O O Hf Hf Hf Hf Hf Hf Hf O O O Hf Hf Hf O O O O O O Hf O Mo O O O Tm O Mo O Tm Mo O O Tm O O O O O O Tm O O O O Mo O", "tags": "01001000101100110111010010110011010010011000100000010010000101110110111111221222111211221221211221211122211212222211212222212122211111112111121211111111111111111111111111", "positions_angstrom": [[7.891, 5.193, 6.411], [9.112, 10.254, 9.933], [6.822, 0.282, 8.141], [1.609, 0.13, 8.092], [1.74, 1.922, 10.331], [0.536, 1.276, 5.97], [8.693, 3.921, 7.076], [8.406, 7.182, 8.113], [5.412, 9.284, 12.684], [0.491, 7.145, 8.005], [10.221, 4.688, 9.669], [7.873, 1.784, 9.913], [2.058, 3.404, 5.462], [9.74, 7.282, 9.051], [9.773, 6.165, 10.177], [7.526, 9.468, 9.865], [4.563, 2.6, 8.35], [10.218, 4.074, 12.722], [2.896, 4.404, 13.071], [6.05, 4.431, 11.38], [5.439, 8.671, 7.844], [8.285, 10.443, 12.674], [3.94, 5.146, 5.323], [1.858, 6.798, 5.732], [0.437, 7.924, 12.41], [4.308, 0.776, 6.021], [4.932, 5.561, 11.226], [8.854, -0.082, 14.2], [6.03, 9.64, 8.995], [7.02, 7.79, 5.938], [7.183, 1.115, 12.635], [3.678, 0.695, 11.849], [7.302, 1.797, 8.407], [9.923, 8.752, 9.722], [4.41, 7.724, 5.577], [0.564, 7.515, 6.409], [6.372, 8.003, 12.395], [9.622, 7.086, 5.781], [4.414, 2.258, 5.273], [3.166, 2.001, 11.064], [9.344, 0.11, 11.495], [1.221, 1.483, 8.894], [6.127, 2.892, 8.448], [3.434, 6.524, 6.059], [3.757, 5.616, 12.411], [3.928, 3.719, 7.395], [5.436, 10.142, 5.664], [4.317, 1.161, 7.613], [8.194, 6.815, 6.532], [3.628, 3.622, 5.806], [8.135, 2.38, 7.123], [9.502, 2.797, 13.418], [0.884, 2.815, 6.391], [3.536, 6.479, 7.668], [1.326, 4.933, 9.197], [1.424, 10.497, 6.47], [8.848, 4.271, 8.636], [2.868, 0.084, 5.733], [5.616, 8.594, 6.228], [10.066, 3.792, 11.046], [0.703, 9.109, 6.151], [5.737, 7.048, 11.246], [3.11, 3.103, 12.185], [4.87, 9.759, 10.1], [10.112, 3.799, 6.302], [4.145, 2.437, 9.877], [2.711, 5.98, 9.071], [1.507, 2.741, 7.907], [3.989, 5.388, 9.893], [7.778, 8.843, 12.581], [4.285, 9.736, 11.624], [1.244, 4.554, 13.135], [5.56, 0.147, 18.662], [4.058, 8.047, 20.54], [10.919, 0.056, 22.743], [9.171, 9.44, 22.456], [11.054, 2.569, 19.701], [7.419, 9.118, 24.268], [9.17, 6.716, 22.264], [9.167, 1.466, 22.257], [7.628, 5.49, 14.295], [7.38, 0.723, 20.556], [5.989, 3.245, 19.184], [5.668, 7.97, 23.846], [5.937, 5.587, 15.761], [10.109, 2.629, 16.647], [2.168, 7.972, 23.849], [2.168, 4.193, 22.459], [10.931, 0.188, 20.627], [5.668, 9.441, 22.454], [9.168, 2.717, 23.843], [8.658, 3.047, 18.982], [9.169, 4.191, 22.457], [10.959, 5.776, 16.502], [9.116, 6.67, 20.192], [3.92, 1.425, 24.213], [3.923, 6.676, 24.221], [9.034, 7.255, 14.976], [7.418, 5.305, 22.748], [9.18, -0.102, 18.76], [11.016, 9.352, 18.916], [7.605, 8.065, 19.859], [5.666, 4.192, 22.458], [7.415, 6.677, 24.216], [7.418, 1.425, 24.211], [4.036, 5.535, 20.499], [7.58, -0.056, 16.525], [5.665, 6.717, 22.261], [10.726, 7.969, 20.251], [5.666, 1.466, 22.257], [10.915, 1.424, 24.216], [2.168, 9.442, 22.456], [3.918, 0.056, 22.742], [2.165, 6.719, 22.267], [5.431, 8.192, 18.416], [9.25, 1.453, 20.05], [9.17, 7.969, 23.847], [4.112, 4.405, 18.704], [3.917, 9.118, 24.269], [2.165, 1.469, 22.259], [5.667, 2.717, 23.843], [10.92, 9.116, 24.272], [10.916, 6.674, 24.225], [2.093, 6.563, 20.081], [10.918, 5.307, 22.751], [2.12, 1.495, 20.152], [2.167, 2.719, 23.845], [7.42, 0.054, 22.741], [3.917, 5.307, 22.75], [7.288, 9.514, 18.211], [9.07, 5.649, 18.394], [3.645, 2.685, 19.723], [3.9, 0.271, 20.642], [7.374, 4.126, 17.94], [5.829, 6.922, 20.138], [5.547, 1.552, 20.083], [7.418, 3.865, 24.271], [7.408, 5.603, 20.686], [5.224, 8.345, 15.671], [10.862, 5.505, 20.635], [7.429, 7.759, 16.982], [10.918, 3.864, 24.273], [3.849, 9.338, 19.111], [3.916, 3.865, 24.273], [9.492, 6.663, 16.617], [3.198, 8.586, 11.974], [4.969, 1.67, 14.881], [1.326, 10.065, 10.859], [7.481, 8.901, 15.03], [3.685, 4.105, 14.475], [1.514, 8.431, 11.204], [6.58, 7.073, 13.712], [8.713, 1.825, 15.382], [5.37, 6.981, 16.749], [2.22, 8.093, 18.714], [6.943, 2.93, 16.404], [10.684, 3.975, 18.102], [9.061, 5.212, 12.973], [2.154, 4.983, 18.775], [4.446, 3.534, 16.926], [2.174, 7.292, 9.85], [8.372, 5.107, 16.156], [6.576, 3.786, 13.99], [7.577, 2.93, 11.692], [2.169, 0.128, 18.66], [10.019, 8.154, 17.545], [3.819, 6.375, 17.244], [5.942, 5.654, 18.46], [5.211, 3.277, 15.267], [10.091, 0.892, 9.134]]}, "notes_on_the_results": {"known_limit": "Where our DFT code holds a lanthanide's 4f shell in the core, it uses pslibrary's PAW files with an added f projector. That projector was set by agreement with VASP, so a repeat in VASP isn't wholly independent. "}, "run_times": ["melt and quench of 2 cells with the learned potential PET-MAD, 64 runs (170 atoms): 2,460 to 6,256 s each on 4 vCPUs (AMD EPYC, Intel Xeon).", "r²SCAN relaxation in our DFT code, 127 runs (170 atoms): 142 to 1,276 s each on 16 vCPUs (AMD EPYC, Intel Xeon).", "HSE06 single point in our DFT code, 4 runs (170 atoms): 620 to 1,234 s each on 16 vCPUs (AMD EPYC, Intel Xeon)."]}